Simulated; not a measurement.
{"formula": "MgNi2O4", "space_group": "P-1", "property": "altermagnetism and spin splitting", "method": {"name": "r²SCAN+U (U = 2.4 eV on Ni)", "program": "dft", "known_error": "Its classing of a given order agreed with a second analysis for all 137 antiferromagnets in our tests, so it is as sure as the calculated order and structure."}, "notes": ["The remaining notes are on the crystal's structure and ground state.", "In our tests on oxides of divalent Mn or Ni, the gap in r²SCAN with a U was mostly too narrow, by up to 1.8 eV.", "r²SCAN+U can choose the wrong magnetic order, or give one to a crystal that really has none."], "values": {"is_altermagnet": false, "largest_spin_moment_within_a_sphere_μB": 1.64}, "structure": {"cell": {"a": 2.941, "b": 6.785, "c": 7.42, "alpha": 71.87, "beta": 88.53, "gamma": 78.7}, "sites": [["Mg", "2i", 0.1931, 0.0945, 0.1402], ["Ni", "2i", 0.0814, 0.3646, 0.7718], ["Ni", "2i", 0.3632, 0.8069, 0.5485], ["O", "2i", 0.0473, 0.3227, 0.2795], ["O", "2i", 0.2623, 0.0378, 0.6449], ["O", "2i", 0.343, 0.8026, 0.0597], ["O", "2i", 0.4414, 0.5995, 0.4271]], "relaxed_in": "r²SCAN+U (U = 2.4 eV on Ni)", "starting_structure": "a calculated one from the Alexandria database"}, "ground_state": {"method": "r²SCAN+U", "program": "dft", "energy_above_hull_meV_per_atom": 125, "magnetic_order": "antiferromagnetic"}, "notes_on_the_results": {"notes": ["In the calculated order, spins are parallel out to 2.77 Å, and opposed in all of the Ni1–Ni1 pairs at 2.94 Å and in all of the Ni2–Ni2 pairs at 2.94 Å. An element's sites are numbered as they come in the structure. The real crystal's pattern can be another.", "It isn't an altermagnet, since a translation takes one spin's atoms to the other's, which makes the two spins' bands the same at every k-point. None of the orders that were searched is one.", "The remaining notes are on the crystal's structure and ground state.", "Another structure of this formula, one from our own calculations in space group Imma, lies 121 meV per atom below the crystal."]}}